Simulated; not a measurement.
{"formula": "Cd3SeS2", "space_group": "Fdd2", "property": "point defect", "of": {"defect": "interstitial S"}, "method": {"name": "r²SCAN+rVV10 supercell at one k-point, searched from several starting structures in PBEsol, corrected for its size, and set against HSE06's band edges", "program": "VASP 6.6.1, with our DFT code for the band edges and the permittivity, and pydefect 0.10.1 for the correction"}, "notes": ["Charges from +2 to −2 were calculated, in a supercell of 72 atoms whose images lie 11.9 Å apart. There, at one mean-value k-point, away from Γ, VASP relaxed 18 defect structures with PBEsol, and then, with r²SCAN+rVV10, the best at each charge that the defect held. A relaxation stops, often at its first step in the second functional, once it is predicted to gain under 4 meV more in the first or 8 meV in the second, and that gain is counted. One that runs out of steps may have up to 50 meV left. The size correction (after Kumagai and Oba) uses a static permittivity of 9.3.", "Each charge's spin was chosen at a k-point that splits degenerate levels, and in PBEsol unless another came close there, so a higher one may be the true one. Only its likeliest places were calculated, so a lower one may have been missed. Only the nearest neighbours are listed, so longer bonds may be left out.", "The remaining notes are on the crystal's structure and ground state.", "The gap in r²SCAN+rVV10 is typically 20 to 30% too narrow, by our tests."], "caution": "Some of these results are doubtful; see the notes after them.", "values": {"host_band_gap_eV": 1.89, "stable_charges": [1, 0], "transition_levels": [{"charges": "+1/0", "above_valence_band_eV": 0.42, "below_conduction_band_eV": 1.47}], "formation_energy_with_fermi_level_at_valence_band_top_eV": {"+2": 1.19, "+1": 1.1, "0": 1.52}, "formation_energy_with_fermi_level_in_mid_gap_eV": 1.52, "growth_for_these_energies": {"favours_the_defect": "most", "chemical_potentials_from_elements_at_0_K_eV": {"S": -0.12}, "in_equilibrium_with": ["elemental Se", "solid CdS from the Materials Project", "solid CdSe from the Materials Project"]}, "opposite_growth": {"chemical_potentials_from_elements_at_0_K_eV": {"S": -1.57}, "in_equilibrium_with": ["elemental Cd", "solid CdS from the Materials Project"], "adds_to_formation_energy_eV": 1.45}, "unpaired_electrons": {"+1": 1, "0": 0}, "capture_of_a_carrier": {"charge_before": 1, "captures": "electron", "zero_phonon_line_eV": 1.47, "relaxation_energy_eV": 0.37, "mean_phonon_energy_meV": 35, "huang_rhys_factor": 10.5, "classical_barrier_to_nonradiative_capture_eV": 0.81, "emission_peak_if_radiative_eV": 1.1, "emission_width_at_300_K_eV": 0.35}}, "structure": {"cell": {"a": 8.391, "b": 25.18, "c": 11.857}, "sites": [["Cd", "16b", 0.0003, 0.2462, 0], ["Cd", "16b", 0.007, 0.0815, 0.5045], ["Cd", "16b", 0.0073, 0.4174, 0.5066], ["Se", "16b", 0.0007, 0.3317, 0.1283], ["S", "8a", 0, 0, 0.1292], ["S", "8a", 0, 0, 0.6293], ["S", "16b", 0.0004, 0.1656, 0.1284]], "relaxed_in": "r²SCAN+rVV10", "starting_structure": "a calculated one from the Alexandria database"}, "ground_state": {"method": "r²SCAN+rVV10", "program": "our DFT code", "energy_above_hull_meV_per_atom": 5, "magnetic_order": "none"}, "notes_on_the_results": {"notes": ["Aligned by the mean electrostatic potential, HSE06's valence-band top lies 0.33 eV below r²SCAN+rVV10's, and its conduction-band bottom 0.26 eV above r²SCAN+rVV10's, whose gap is 1.31 eV with the supercell's settings. Unless it is said below, a deep level stays put while those edges move, so its depth changes by that edge's shift.", "At a charge of 0, it has 1 S at 2.08 Å and 2 Cd at 2.51 to 2.54 Å, and one S atom has moved 1.1 Å away from it. At a charge of +1, with one unpaired electron and 73% of the atoms' spin on two S, it has 1 S at 2.00 Å, and one S atom has moved 1.0 Å away from it.", "These energies put the crystal 5 meV per atom above its competing phases of other formulas, which is within the functional's error, so it is taken as level with them, which narrows the chemical potentials' range or fixes them. From its element at 0 K, whatever else that would form, it costs 0.12 eV less.", "At a charge of +1 the defect can capture an electron from the conduction-band bottom, which frees 1.47 eV. The atoms then move, by 3.6 amu^½ Å in mass-weighted distance, and give 0.37 eV to phonons, so the emission peaks at 1.10 eV. Of that relaxation, 0.10 eV is the correction for the cell's size, mostly for the ions' polarisation beyond it. The motion and its forces are only those within the cell. By the forces that set off that motion, the phonons' mean energy is 35 meV, and so the Huang–Rhys factor is 11. That makes the band 0.27 eV wide at half its height in the cold, and 0.35 eV at 300 K. The two states' parabolas cross 0.81 eV up, which is the classical barrier to capture without light. Any error in HSE06's gap passes into these energies. Stiff modes rule the phonons' mean energy, so the Huang–Rhys factor is a lower bound. In our tests in GaN, this method's emission peaks were 0.15 to 0.9 eV too low.", "With the Fermi level at the valence-band top, the formation energy is 4.46 eV at a charge of −1 and 6.36 eV at −2. By these runs those charges are never stable, and in a larger cell the defect may not keep them."], "on_the_method": {"known_error": "This sort of defect wasn't checked systematically, but donors' levels deeper than 0.1 eV were 0.4 eV from measured ones on average, and anion vacancies' 0.6 eV; formation energies were 0.5 eV off for Schottky and Frenkel pairs, nearly all in halides, and a like calculation of neutral oxygen vacancies was 0.8 eV off."}}, "run_times": {"this_property": ["Our DFT code, r²SCAN single point (24 atoms, 25 k-points): 76 s on 4 vCPUs (AMD EPYC).", "Our DFT code, r²SCAN single point (24 atoms, 75 k-points): 25 s on 16 vCPUs (AMD EPYC).", "Our DFT code, r²SCAN single point with band energies (24 atoms, 25 k-points, bands at 33 k-points): 31 s on 16 vCPUs (AMD EPYC).", "Our DFT code, r²SCAN single point with band energies (24 atoms, 25 k-points, bands at 4 k-points): 43 s on 4 vCPUs (AMD EPYC).", "Our DFT code, HSE06 single point (24 atoms, 32 k-points): 5.1 min on 32 vCPUs (AMD EPYC).", "Our DFT code, r²SCAN single point with band energies (24 atoms, 32 k-points, bands at 4 k-points): 32 s on 4 vCPUs (AMD EPYC).", "Our DFT code, r²SCAN DFPT Γ-point phonons, permittivity and Born charges with their ground state (24 atoms, 48 k-points, 160-point k-mesh for the density and further k-points of its own for the field's response): 8.0 min on 16 vCPUs (AMD EPYC).", "pydefect, finite-size charge corrections, 19 runs: 2 to 3 s each on 4 vCPUs (AMD EPYC), summing to 41 s.", "Its runs, timed or not, include those on the perfect crystal, and any on an element, but not those behind its hull of competing phases."]}}